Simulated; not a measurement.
{"film": "Ir", "face": "Ir(100)", "precursor": "Ir(hfac)(CO)2", "co_reactants": ["B2H6"], "abbreviations": {"Hhfac": "hexafluoroacetylacetone (enol), C5H2O2F6", "hfac": "hexafluoroacetylacetonate, C5HO2F6"}, "about": "A calculated cycle of thermal atomic layer deposition (ALD), in growth on one face of the film itself, so it says nothing of nucleation on another material. Its values are calculated, and use a measurement only where they say so. The precursor and the process may never have been tried, and volatility wasn't calculated. * marks an adsorbed species, (g) a gas and (s) a solid. Formulas show which atoms are joined, and no multiple bonds.", "caveat": "In rev-vdW-DF2's tests of this slab with Cl, CO and an adatom, a finer k-mesh than the energies' moved an energy of adsorption by up to 0.009 eV (0.5%), a wider cell (where the site was the same) by 0.02 eV (0.9%), and more held layers by 0.06 eV (3.3%), where the percentages are of those energies' mean size. This face is as it was cut. A real clean Ir(100) takes on a denser, nearly hexagonal top layer, which many adsorbates undo, and which wasn't calculated.", "series": ["Thermal ALD on Ir(100) with B2H6, in which the metal's precursor changes", "Thermal ALD on Ir(100) from Ir(hfac)(CO)2, in which the co-reactant changes", "Thermal ALD from Ir(hfac)(CO)2 and B2H6, in which the film or its face changes"], "conditions": "Ir(hfac)(CO)2 at 10 Pa for 2 s, then B2H6 at 100 Pa for 10 s, each followed by 5 s in vacuum. Single BH3 units are in equilibrium with larger molecules, which are taken to land as such units with no barrier.", "method": {"slab": "The slab was cut from the crystal at rev-vdW-DF2's lattice (a = 3.859 Å), and is 7.7 Å thick, with its lowest 60% of atoms held. In rev-vdW-DF2 its surface energy is 22% above that of the lowest face that was tried, (111).", "dft": "Plane-wave PAW DFT in our DFT code. Each adsorbed fragment and each step was calculated alone on a slab about 11 to 14 Å wide. Learned potentials proposed poses and paths, and rev-vdW-DF2 gave the structures and the adsorbates' harmonic vibrations. r²SCAN+rVV10, optB88-vdW and RPBE are single points on those. optB88-vdW is close kin to rev-vdW-DF2, so their agreement shows little. RPBE has no dispersion, and can leave a molecule unbound on those structures, which acts as a false barrier to its landing, so its kinetics means little for bulky precursors.", "network": "The steps were listed by rule: the loss of each ligand, the scissions of small fragments, chosen transfers of H and of ligands, and the ways to volatile products. A step outside that list may be faster. A metal complex or silane that any of our cycles doses is taken only in the pose in which it lands, even where a step makes it on the face. Some have a form that is lower by 0.2 to about 2 eV, so such a step can be far too slow. A larger ligand breaks down only by the one or two routes that a rough search with the learned potential PET-MAD found easiest, and takes H in one order. That choice matters: for one Ru precursor, adding other cycles' carbon fragments cut the growth 7 to 600 times, and the precursor's own deposition thousands of times.", "rates": "Harmonic transition-state theory, on the adsorbates' own modes less a saddle's lowest, with those under 50 cm⁻¹ raised to that, and ideal gases with their full entropy. There's no tunnelling, and equivalent paths count once. Diffusion and a molecule's landing in its adsorbed state are assumed to have no barrier. An atom joins or leaves a solid, with no barrier, as a bare adatom. On a flat face a lone one usually lies well above the solid, so the last ligand may leave more easily at a real step or island. A metal atom can also do so with one of the face's O, as at a kink, and in a further run with one halogen. Either can give etching, which may or may not be real. Where DFT's layers of a compound film's own elements, or of Al or Zn, gather into islands, atoms also pass straight between those and the solids, which can speed etching as well as growth, though a step's values are a lone adatom's. Other atoms first have to leave theirs.", "simulation": "Our own mean-field rate equations, with 15 sites a nm² and nothing fitted to measurements, ran from the clean face for up to 100 cycles. Residues can go on building up for thousands, so even a growth that isn't marked as still changing may later fall, or stop. By-products never return, one with a metal, Si or B but no C or H leaves no faster than its vapour pressure in that functional allows (where it isn't also a reactant, and the calculated solids and 100 Pa of O2 can make it up; RPBE's is often many powers of ten above the others', and can give false etching), and the face keeps its structure. In a cycle, residues stay on top and block the face, and a solid that their chemical potentials favour is only noted. The precursor was also run by itself, on the steps that all its cycles on this face share, and once more with its metal's carbides, nitrides, oxides and phosphides free to grow and one atomic layer of the film within reach. Any carbon of its own can also become graphite, with no barrier, in a third such run, and in no other. In those three its own O, and its N except on a nitride, are crowded as its other fragments are. No other solid has a surface of its own, so the model can miss the growth of an oxide that ends a real window. The cycles ended sooner only where they repeated exactly, or were very slow to integrate. Any others are marked as still changing if their deposit varied by over 5% plus 0.005 atoms a nm² in the last 30, unless they swing. A swing's mean can depend on the time steps. Si or B that nothing takes up stays adsorbed, so its dose limits itself by assumption. Bare foreign adatoms that are under 1e-20 a site name no solid, unless the face also holds islands of them, or bare carbon chains.", "crowding": "A fragment's binding weakens as in DFT's layers of it, or of one with the same two or more atoms other than H, and steeply beyond the densest, which a small cell can make too sharp for a large ligand. Any other, and NH3, is raised by the layer's spreading pressure times its van der Waals footprint, and if it's volatile by at most its binding. Any attraction in DFT's layers is left out, unless single atoms gather into islands. A gas with a calculated vapour pressure counts as volatile above 1e-4 Pa, a sharp switch that can itself start or stop the growth. Only this cycle's own layers lend their curves, so another cycle on this face may crowd the same fragment differently. A molecule that may lie on top of the layer takes almost no room, so one that evaporates slowly can pile up past a layer. A metal complex's saddle is raised as its reactants are, and any other by the mean of its two sides. There are no hydrogen bonds between unlike species, so NH3 and H2O are hindered too much. In 5678 of our rev-vdW-DF2 calculations of a fragment or a saddle in a layer of another, made after this rule was chosen, the mean rise was 0.52 eV, and 0.80 eV by this rule, whose mean error was 0.50 eV (77% of the rises' mean size). 40% of those layers were of O, CO, Cl or F, and 75% on pure metals. A full layer can jam, since a step's products need their whole size in it, which can give a false lack of growth. Growth can be very sensitive to those sizes: making one residue 7% smaller cut one cycle's a hundredfold, and giving fragments that differ only in H their own sizes, in place of one, moved some onsets by over 200 K, in several functionals alike. The model also assumes that H crowds only H, that bare metal atoms crowd only each other, that a co-reactant's own O, N, halogen, Si, B, Al or Zn species crowd only each other (but for O beside a halide or oxide precursor), and that all the rest crowd each other. In DFT's layers those groups do crowd each other. The assumption stands in for a real layer's defects and for reactions on top of it, so the groups' amounts can add up to more than a real face holds. One further run has a single group. Where a layer was calculated in two cells, and its lone fragment binds more strongly in the wider one than in the narrower, that gain is left out, as is any smaller repulsion. B with one or two H or halogens and no layer of its own is assumed to be crowded as B is, since by its footprint a full layer of B could never leave."}, "checks_against_measurements": ["This model missed our pass mark against published processes (70% of each outcome right, and temperatures within 50 K, better than guessing their median and 75% in order). So did an earlier version, whose cases guided its changes. It ran at its own doses, on flat faces, and is fitted to no case, but wasn't built blind to any. Growth counted, self-limited or not, at any temperature that the paper tried, unless one foreign solid stayed favoured. The figures are rev-vdW-DF2's. Its new cases are too few for a pass. Of 6 processes that grew the metal, it grew it in 3, but all of those are just old cases with one more dose. In 6 that grew an oxide or a nitride, it grew no metal, but nothing else either. For 7 precursors, its temperatures of decomposition were a mean 219 K from the published ones (42% of the absolute temperature; +162 K with its sign), or 120 K (23%; +40 K) if their carbon can become graphite, against 85 K for guessing their median. Many of the published ones are only upper bounds, and one is disputed. On the old cases, which are no test of the changes, it grew the metal in 19 of the 24 that did (RPBE in 4, and rev-vdW-DF2 in 2 if every adsorbate crowds every other), and wrongly in 3 of the 11 that didn't. It was off by 78 K (16%; +58 K) in 18 lowest reported temperatures of growth, against 47 K for guessing, and by 267 K (50%; +255 K) in 8 of decomposition, or 126 K (24%; +37 K) with graphite, against 86 K. Temperatures outside 50 to 650 °C count as those ends, and without graphite 9 of the 15 precursors didn't decompose below 650 °C. Most of the processes that grew the metal burn the ligands of Ru, Rh or Ir, and none confirms the model's growth from a chloride, or of a silicide or an aluminide.", "The model also missed our pass mark on published processes for Co, Cu, Ni, Pt, W and four nitrides, with no silicide or aluminide among them. They were listed beforehand, but the model was then changed after runs on closely related cycles, and a few weren't calculated. In rev-vdW-DF2 it grew the metal in 13 of 15 that did (7 if every adsorbate crowds every other, and 4 in RPBE), though two of those were only a Cu precursor's own decomposition. The count stayed at 13 until more of nitrogen's steps were added, which made it 14, but that came after these results had been seen, so the gain is no test. It grew the metal in just 2 of 12 more that had been set aside as poorer tests. It grew a conducting nitride in 2 of 10 that did, and only from 450 °C. Of 28 that gave an oxide, another nitride or nothing, it wrongly grew the conductor in 11 (4 with that crowding), and nothing in 14. With O₂ or O₃ as the only co-reactant, all 12 processes of Co, Cu, Ni and W really gave oxides, but it gave the metal in 7. It was off by a mean 122 K (23% of the absolute temperature; +89 K with its sign) in 11 lowest reported temperatures of growth, most of all on the nitrides, against 79 K for guessing their median. In 11 temperatures of decomposition, many only bounds and none on Cu or Ni, it was off by 264 K (51%; +264 K), or 135 K (26%; +84 K) with graphite, against 66 K. Those figures count as 650 °C the 2 that didn't grow below that, and the 7 that didn't decompose (1 with graphite).", "Against the tabulated enthalpies of 26 whole reactions of 12 precursors (halides, carbonyls and RuO₄), for each molecule of precursor, the mean absolute error was 1.57 eV (47% of the mean size) in rev-vdW-DF2, 1.59 (47%) in r²SCAN+rVV10, 1.94 (57%) in optB88-vdW and 1.76 (52%) in RPBE. Every one was too far uphill in every method, so the methods' spread doesn't show this error. VASP repeated three of them in all but RPBE, and was a further 0.05 to 0.36 eV uphill (2% to 13% of the error). In rev-vdW-DF2, 93 differences between them of over 0.3 eV (5.1 on average) were 15% off, and 95% had the right sign. So rev-vdW-DF2 missed our pass mark (0.5 eV and 15%). For 3 that burn two precursors' ligands, the mean absolute error was 5.53 eV (8.9% of the mean size) in rev-vdW-DF2, 4.46 (7.1%) in r²SCAN+rVV10, 5.67 (9.1%) in optB88-vdW and 4.88 (7.8%) in RPBE. So rev-vdW-DF2 missed our pass mark (the same).", "Against 15 barriers of small molecules on Ru, Rh, Ir and NiAl, derived from measurements (three are those of functionals that match molecular beams, one of them RPBE), the mean absolute error was 0.41 eV (46% of the mean size) in rev-vdW-DF2, 0.50 (55%) in r²SCAN+rVV10, 0.35 (39%) in optB88-vdW and 0.16 (18%) in RPBE. On average rev-vdW-DF2 put the 7 from the gas 0.56 eV (77%) too low, the 5 splittings on the surface 0.29 eV (31%) too low and the 3 recombinations 0.28 eV (22%) too high. In rev-vdW-DF2, 29 differences between them of over 0.2 eV (0.87 on average) were 58% off, and 86% had the right sign. So rev-vdW-DF2 missed our pass mark (0.2 eV and 25%, with differences under 50% off and 85% right in sign). RPBE met it. Trends between faces are barely tested. No measured case had a halogen, a precursor or a large ligand, or was on Mo or a silicide.", "Against 9 binding energies of H, O and small molecules on Ru, Rh and Ir, derived from measurements, the mean absolute error was 0.33 eV (29% of the mean size) in rev-vdW-DF2, 0.49 (43%) in r²SCAN+rVV10, 0.33 (29%) in optB88-vdW and 0.29 (25%) in RPBE. In rev-vdW-DF2, all of them were too strong. RPBE's error is mostly that of NH₃ and two alkanes, which it binds too weakly or not at all. In rev-vdW-DF2, 7 differences between them of over 0.2 eV (0.61 on average) were 25% off, and 100% had the right sign. So rev-vdW-DF2 missed our pass mark (0.2 eV and 25%, with differences under 50% off and 85% right in sign). Trends between faces are barely tested. No measured case had a halogen, a precursor or a large ligand, or was on Mo or a compound."], "this_network": {"fragments": 64, "steps": {"with a saddle": 82, "with no saddle on their lowest proposed path": 3, "with an estimated top": 2, "dropped, since a fragment of theirs falls apart by itself": 4, "left out for want of a value": 2}, "layers": 14, "left_out": ["BH2OC(CF3)(CHC(CF3)(O))* → hfac* + BH2*", "C2H5* → CH3* + CH2*"]}, "how_steps_are_given": "Each functional's list is the reaction energy and the barrier (electronic, in eV), and log10 of the rate constant per second at 200, 300 and 400 °C. All are for the bare face, and count from reactants that lie apart, so crowding changes them. A rate is the constant times each reactant's coverage, and a landing's is for one site at its dose's pressure. The bonds and the prefactor are rev-vdW-DF2's, and the prefactor goes with the electronic barrier at 300 °C. The lists of fastest steps rank only scissions, chosen transfers and desorption, and not additions or most other reverse steps, which may be faster.", "cycle": {"simulation": "rev-vdW-DF2's at 400 °C", "outcome": "no growth of Ir, with solid B favoured", "route": "A closed route for one unit of film, which doesn't run at any useful rate. It's pieced together from the commonest steps in any of that simulation's cycles, with a preference for taking up a co-reactant and for ordinary by-products.", "net": {"reaction": "Ir(hfac)(CO)2(g) + 1/4 B2H6(g) → Ir(s) + 1/2 BH2OC(CF3)(CHC(CF3)(O))(g) + 1/2 Hhfac(g) + 2 CO(g)", "electronic energy, and free energy at 200, 300 and 400 °C with each gas at 1 bar, in eV": {"rev-vdW-DF2": [0.81, -0.54, -0.8, -1.06], "r²SCAN+rVV10": [0.93, -0.42, -0.68, -0.94], "optB88-vdW": [0.89, -0.46, -0.72, -0.98], "RPBE": [1.02, -0.33, -0.59, -0.85]}, "agreement": "The functionals agree on the sign at 300 °C, where they differ by up to 0.21 eV, or 30% of its mean size.", "by_other_methods": {"about": "Enthalpy at 298 K, partly from measurement. The gases and the solid's free atoms are in each method, in Gaussians, with rev-vdW-DF2's vibrations. The atoms condense by their elements' measured enthalpies of sublimation (CRC Handbook, 2000), and a compound forms from its elements in rev-vdW-DF2. It has no spin–orbit coupling, whose lowering of a heavy atom would put deposition further downhill. No rate or simulation uses it. Against the tabulated enthalpies of 12 reductions of gaseous halides and oxides by H₂, the mean absolute error was 0.46 eV (20% of the mean size) in ωB97M-V, 0.55 (23%) in ωB97M(2) and 0.35 (15%) in CCSD(T). So ωB97M-V missed our pass mark (0.5 eV and 15%). On the 26 reactions by which the slabs' methods were checked, the mean absolute error was 0.72 eV (21% of the mean size) in ωB97M-V, 0.85 (25%) in ωB97M(2) and 0.32 (9.4%) in CCSD(T). On the 3 that burn ligands, the mean absolute error was 1.68 eV (2.7% of the mean size) in ωB97M-V, 1.68 (2.7%) in ωB97M(2) and 0.32 (2.1%) in CCSD(T) (on the 1 that gave a value). No scored case had Rh or Ir.", "enthalpy_at_25_°C_eV": {"CCSD(T)": 0.47, "ωB97M-V": 0.13, "ωB97M(2)": 0.92}}}, "doses": [{"dose": "Ir(hfac)(CO)2", "sum": "Ir(hfac)(CO)2(g) + 3/2 CHCF* + 1/2 B* → Ir(s) + 1/2 BH2OC(CF3)(CHC(CF3)(O))(g) + 1/2 Hhfac(g) + 3/2 CCF* + 2 CO(g)", "steps": [{"step": "Ir(hfac)(CO)2(g) → Ir(hfac)(CO)2*", "rev-vdW-DF2": [-3.51, 0.0, 3.6, 3.5, 3.5], "r²SCAN+rVV10": [-4.24, 0.0, 3.6, 3.5, 3.5], "optB88-vdW": [-3.48, 0.0, 3.6, 3.5, 3.5], "RPBE": [-0.96, 0.0, 3.6, 3.5, 3.5]}, {"step": "Ir(hfac)(CO)2* → Ir(hfac)(CO)* + CO*, with no saddle by assumption", "note": "Many starts of Ir(hfac)(CO)2* fell apart as they relaxed on the learned potential PET-MAD, so the simulation lets it split and rejoin with no saddle, beside any path that has one. DFT didn't test that.", "reaction_energy_eV": {"r²SCAN+rVV10": -0.99, "optB88-vdW": -0.78, "RPBE": -0.8}}, {"step": "Ir(hfac)(CO)* → Ir(hfac)* + CO*", "rev-vdW-DF2": [0.02, 0.42, 8.1, 8.9, 9.5], "r²SCAN+rVV10": [-0.07, 0.46, 7.7, 8.6, 9.2], "optB88-vdW": [0.02, 0.38, 8.6, 9.3, 9.8], "RPBE": [0.12, 8.1, 8.9, 9.4], "bonds_at_the_saddle": "Ir–C 2.54 Å", "log10_prefactor": 12.6}, {"step": "Ir(hfac)* → Ir* + hfac*", "times": "1/2", "note": "Its lowest proposed path had no saddle. Any further barrier is the height of a pose on that path over the lowest one.", "rev-vdW-DF2": [0.79, 5.4, 6.9, 8.0], "r²SCAN+rVV10": [-0.05, 0.86, 4.6, 6.3, 7.5], "optB88-vdW": [-0.18, 0.75, 5.9, 7.3, 8.4], "RPBE": [-0.31, 0.66, 6.8, 8.1, 9.0], "log10_prefactor": 13.9}, {"step": "CHCF* → CCF* + H*", "times": "3/2", "rev-vdW-DF2": [0.46, 1.16, 2.2, 4.2, 5.6], "r²SCAN+rVV10": [0.39, 1.16, 2.1, 4.1, 5.5], "optB88-vdW": [0.52, 1.21, 1.7, 3.7, 5.2], "RPBE": [0.5, 1.18, 2.0, 4.0, 5.4], "bonds_at_the_saddle": "C–H 1.51 Å", "log10_prefactor": 14.3}, {"step": "Ir(hfac)* + H* → Ir* + Hhfac*", "times": "1/2", "note": "Its top isn't a converged saddle, but is held where a learned potential's was.", "rev-vdW-DF2": [-0.02, 1.21, 1.1, 3.3, 4.9], "r²SCAN+rVV10": [1.54, -2.5, 0.4, 2.4], "optB88-vdW": [-0.05, 1.13, 1.9, 4.0, 5.5], "RPBE": [-0.13, 0.84, 4.9, 6.5, 7.6], "log10_prefactor": 13.9}, {"step": "Hhfac* → Hhfac(g)", "times": "1/2", "rev-vdW-DF2": [2.43, 2.43, -6.0, -1.5, 1.6], "r²SCAN+rVV10": [3.06, 3.06, -12.7, -7.1, -3.2], "optB88-vdW": [2.43, 2.43, -6.0, -1.5, 1.6], "RPBE": [0.41, 0.41, 13.0, 13.1, 13.1], "log10_prefactor": 19.9}, {"step": "CO* → CO(g)", "times": "2", "rev-vdW-DF2": [2.24, 2.24, -7.5, -3.5, -0.7], "r²SCAN+rVV10": [2.48, 2.48, -10.0, -5.6, -2.5], "optB88-vdW": [2.2, 2.2, -7.1, -3.2, -0.4], "RPBE": [1.87, 1.87, -3.6, -0.3, 2.0], "log10_prefactor": 16.2}, {"step": "B* + H* → BH*", "times": "1/2", "rev-vdW-DF2": [0.44, 0.67, 6.1, 7.3, 8.3], "r²SCAN+rVV10": [0.6, 0.82, 4.5, 6.0, 7.1], "optB88-vdW": [0.38, 0.63, 6.5, 7.7, 8.5], "RPBE": [0.37, 0.63, 6.5, 7.7, 8.6], "bonds_at_the_saddle": "B–H 1.26 Å", "log10_prefactor": 13.2}, {"step": "hfac* + BH* → BHOC(CF3)(CHC(CF3)(O))*", "times": "1/2", "rev-vdW-DF2": [0.44, 1.1, 0.9, 3.0, 4.4], "r²SCAN+rVV10": [0.56, 1.19, -0.1, 2.1, 3.7], "optB88-vdW": [0.29, 1.04, 1.5, 3.5, 4.8], "RPBE": [0.56, 1.21, -0.3, 2.0, 3.6], "bonds_at_the_saddle": "B–O 1.93 Å", "log10_prefactor": 12.6}, {"step": "BHOC(CF3)(CHC(CF3)(O))* + H* → BH2OC(CF3)(CHC(CF3)(O))*", "times": "1/2", "rev-vdW-DF2": [1.41, 1.42, -1.9, 0.7, 2.6], "r²SCAN+rVV10": [1.53, 1.53, -3.2, -0.3, 1.7], "optB88-vdW": [1.46, 1.48, -2.5, 0.3, 2.2], "RPBE": [1.54, 1.56, -3.4, -0.5, 1.6], "bonds_at_the_saddle": "B–H 1.63 Å", "log10_prefactor": 13.2}, {"step": "BH2OC(CF3)(CHC(CF3)(O))* → BH2OC(CF3)(CHC(CF3)(O))(g)", "times": "1/2", "rev-vdW-DF2": [1.8, 1.8, -1.4, 2.2, 4.6], "r²SCAN+rVV10": [2.46, 2.46, -8.4, -3.6, -0.3], "optB88-vdW": [1.71, 1.71, -0.4, 3.0, 5.3], "RPBE": [-0.46, 0.0, 13.0, 13.1, 13.1], "log10_prefactor": 18.0}, {"step": "Ir* → Ir(s)", "reaction_energy_eV": {"rev-vdW-DF2": -0.85, "r²SCAN+rVV10": -0.91, "optB88-vdW": -0.74, "RPBE": -0.7}}]}, {"dose": "B2H6", "sum": "1/4 B2H6(g) + 3/2 CCF* → 3/2 CHCF* + 1/2 B*", "steps": [{"step": "B2H6(g) → 2 B* + 6 H*", "times": "1/4", "note": "No minimum was found for BH3*, whose pieces stand for it.", "rev-vdW-DF2": [-6.72, 0.0, 5.2, 5.1, 5.1], "r²SCAN+rVV10": [-7.91, 0.0, 5.2, 5.1, 5.1], "optB88-vdW": [-6.14, 0.0, 5.2, 5.1, 5.1], "RPBE": [-5.51, 0.0, 5.2, 5.1, 5.1]}, {"step": "CCF* + H* → CHCF*", "times": "3/2", "rev-vdW-DF2": [-0.46, 0.69, 5.5, 6.8, 7.8], "r²SCAN+rVV10": [-0.39, 0.77, 4.7, 6.2, 7.2], "optB88-vdW": [-0.52, 0.69, 5.6, 6.9, 7.8], "RPBE": [-0.5, 0.68, 5.6, 6.9, 7.8], "bonds_at_the_saddle": "C–H 1.51 Å", "log10_prefactor": 12.9}]}]}, "competing_reactions": {"fastest_steps_of_each_reactant_and_ligand": {"Ir(hfac)(CO)2*": [{"step": "Ir(hfac)(CO)2* → Ir(hfac)(CO)* + CO*, with no saddle by assumption", "values": "as above"}, {"step": "Ir(hfac)(CO)2* → Ir(hfac)(CO)* + CO*", "rev-vdW-DF2": [11.3, 11.5, 11.7], "r²SCAN+rVV10": [-0.99, 0.11, 11.6, 11.8, 12.0], "optB88-vdW": [-0.78, 0.13, 11.4, 11.7, 11.8], "RPBE": [-0.8, 0.12, 11.5, 11.7, 11.9], "bonds_at_the_saddle": "Ir–C 2.52 Å", "log10_prefactor": 12.8}, {"step": "Ir(hfac)(CO)2* → Ir(CF3C(O)CC(CF3)O)(CO)2* + H*", "rev-vdW-DF2": [0.6, 7.8, 8.7, 9.3], "r²SCAN+rVV10": [-0.55, 0.55, 8.3, 9.1, 9.7], "optB88-vdW": [-0.33, 0.74, 6.4, 7.5, 8.3], "RPBE": [-0.29, 5.4, 6.7, 7.6], "bonds_at_the_saddle": "C–H 1.50 Å", "log10_prefactor": 14.0}, {"step": "Ir(hfac)(CO)2* → Ir(hfac)(CO)2(g)", "rev-vdW-DF2": [3.51, 3.51, -18.6, -12.1, -7.6], "r²SCAN+rVV10": [4.24, 4.24, -26.4, -18.6, -13.1], "optB88-vdW": [3.48, 3.48, -18.3, -11.9, -7.4], "RPBE": [0.96, 0.96, 8.5, 10.3, 11.5], "log10_prefactor": 18.8}], "CO*": [{"step": "CO* → CO(g)", "values": "as above"}, {"step": "CO* → C* + O*", "rev-vdW-DF2": [0.7, 2.12, -10.3, -6.5, -3.8], "r²SCAN+rVV10": [0.64, 2.19, -11.0, -7.1, -4.3], "optB88-vdW": [0.81, 2.15, -10.7, -6.8, -4.0], "RPBE": [1.04, 2.48, -14.2, -9.7, -6.5], "bonds_at_the_saddle": "C–O 2.00 Å", "log10_prefactor": 12.1}], "hfac*": [{"step": "hfac* → CHC(CF3)O* + CF3CO*", "rev-vdW-DF2": [-0.63, 0.58, 7.2, 8.2, 9.0], "r²SCAN+rVV10": [-0.76, 0.59, 7.1, 8.1, 8.9], "optB88-vdW": [-0.58, 0.59, 7.1, 8.2, 8.9], "RPBE": [-0.61, 0.5, 8.1, 9.0, 9.6], "bonds_at_the_saddle": "C–C 2.03 Å", "log10_prefactor": 13.3}, {"step": "hfac* → CF3C(O)CC(CF3)O* + H*", "rev-vdW-DF2": [-0.17, 0.81, 5.9, 7.2, 8.1], "r²SCAN+rVV10": [-0.36, 0.73, 6.8, 7.9, 8.7], "optB88-vdW": [-0.08, 0.91, 4.9, 6.4, 7.4], "RPBE": [-0.03, 0.89, 5.2, 6.6, 7.6], "bonds_at_the_saddle": "C–H 1.36 Å", "log10_prefactor": 14.4}]}, "the_precursor_alone": {"about": "One dose and purge of the precursor on the clean face at 400 °C, in rev-vdW-DF2's simulation.", "gases_given_off_less_taken_up_per_nm2": {"CO2(g)": 4.1, "Ir(hfac)(CO)2(g)": -2.1, "HF(g)": 2.1, "CO(g)": 0.13}, "left_on_each_nm2": {"CF*": 10}, "one_of_its_routes": "Ir(hfac)(CO)2(g) → Ir(s) + 2 CO2(g) + HF(g) + 5 CF*", "steps": [{"step": "Ir(hfac)(CO)2(g) → Ir(hfac)(CO)2*", "values": "as above"}, {"step": "Ir(hfac)(CO)2* → Ir(hfac)(CO)* + CO*, with no saddle by assumption", "values": "as above"}, {"step": "Ir(hfac)(CO)* → Ir(hfac)* + CO*", "values": "as above"}, {"step": "Ir(hfac)* → Ir(CF3C(O)CC(CF3)O)* + H*", "rev-vdW-DF2": [-0.32, 0.82, 6.3, 7.6, 8.6], "r²SCAN+rVV10": [-0.35, 0.86, 5.9, 7.3, 8.3], "optB88-vdW": [-0.29, 0.88, 5.6, 7.0, 8.1], "RPBE": [0.74, 7.1, 8.3, 9.1], "bonds_at_the_saddle": "C–H 1.48 Å", "log10_prefactor": 14.8}, {"step": "Ir(CF3C(O)CC(CF3)O)* → Ir* + CF3C(O)CC(CF3)O*", "rev-vdW-DF2": [0.0, 3.1, 5.0, 6.3], "r²SCAN+rVV10": [-0.06, 1.08, 2.0, 4.0, 5.4], "optB88-vdW": [0.03, 0.89, 4.0, 5.7, 6.9], "RPBE": [0.08, 0.82, 4.8, 6.3, 7.4], "bonds_at_the_saddle": "Ir–O 2.90 Å", "log10_prefactor": 13.5}, {"step": "CF3C(O)CC(CF3)O* → CC(CF3)O* + CF3CO*", "rev-vdW-DF2": [-0.22, 0.98, 3.0, 4.7, 6.0], "r²SCAN+rVV10": [-0.14, 1.1, 1.7, 3.7, 5.1], "optB88-vdW": [-0.19, 0.95, 3.3, 5.0, 6.2], "RPBE": [-0.41, 0.9, 3.8, 5.4, 6.5], "bonds_at_the_saddle": "C–C 2.11 Å", "log10_prefactor": 13.3}, {"step": "CC(CF3)O* → CF3CO* + C*", "rev-vdW-DF2": [-0.89, 0.87, 4.0, 5.6, 6.7], "r²SCAN+rVV10": [-1.04, 0.9, 3.7, 5.4, 6.5], "optB88-vdW": [-0.82, 0.88, 3.9, 5.5, 6.7], "RPBE": [-0.73, 4.5, 6.0, 7.0], "bonds_at_the_saddle": "C–C 2.01 Å", "log10_prefactor": 13.2}, {"step": "CF3CO* → CCF3* + O*", "times": "2", "rev-vdW-DF2": [-0.25, 0.63, 6.6, 7.8, 8.6], "r²SCAN+rVV10": [-0.3, 0.69, 6.1, 7.3, 8.2], "optB88-vdW": [-0.22, 0.6, 7.0, 8.1, 8.8], "RPBE": [-0.25, 0.62, 6.8, 7.9, 8.7], "bonds_at_the_saddle": "O–C 2.03 Å", "log10_prefactor": 13.3}, {"step": "CCF3* → CCF2* + F*", "times": "2", "rev-vdW-DF2": [0.27, 1.05, 2.1, 4.1, 5.4], "r²SCAN+rVV10": [0.21, 1.12, 1.4, 3.4, 4.9], "optB88-vdW": [0.26, 1.02, 2.5, 4.3, 5.6], "RPBE": [1.16, 1.0, 3.1, 4.6], "bonds_at_the_saddle": "C–F 2.10 Å", "log10_prefactor": 13.3}, {"step": "CCF2* → CCF* + F*", "times": "2", "rev-vdW-DF2": [-0.26, 0.69, 5.6, 6.8, 7.7], "r²SCAN+rVV10": [-0.36, 0.71, 5.3, 6.6, 7.5], "optB88-vdW": [-0.33, 0.61, 6.5, 7.5, 8.3], "RPBE": [0.79, 4.5, 6.0, 7.0], "bonds_at_the_saddle": "C–F 1.83 Å", "log10_prefactor": 12.9}, {"step": "CCF* → CF* + C*", "times": "2", "rev-vdW-DF2": [-0.8, 0.99, 2.9, 4.7, 6.0], "r²SCAN+rVV10": [-0.94, 0.96, 3.2, 4.9, 6.2], "optB88-vdW": [-0.71, 1.05, 2.3, 4.2, 5.5], "RPBE": [-0.77, 0.99, 2.9, 4.7, 6.0], "bonds_at_the_saddle": "C–C 1.92 Å", "log10_prefactor": 13.4}, {"step": "CO* + O* → CO2*", "times": "2", "rev-vdW-DF2": [0.86, 0.95, 2.3, 4.0, 5.2], "r²SCAN+rVV10": [0.84, 1.04, 1.4, 3.3, 4.6], "optB88-vdW": [0.95, 1.0, 1.4, 3.2, 4.5], "RPBE": [1.14, 1.14, -0.6, 1.6, 3.1], "bonds_at_the_saddle": "C–O 1.71 Å", "log10_prefactor": 12.4}, {"step": "CO2* → CO2(g)", "times": "2", "rev-vdW-DF2": [0.3, 0.3, 13.0, 13.1, 13.1], "r²SCAN+rVV10": [0.59, 0.59, 10.5, 11.6, 12.3], "optB88-vdW": [0.24, 0.24, 13.0, 13.1, 13.1], "RPBE": [-0.64, 0.0, 13.0, 13.1, 13.1], "log10_prefactor": 15.7}, {"step": "C* + F* → CF*", "times": "3", "rev-vdW-DF2": [0.0, 1.31, -0.9, 1.5, 3.2], "r²SCAN+rVV10": [1.54, -3.4, -0.5, 1.5], "optB88-vdW": [0.03, 1.32, -1.0, 1.5, 3.2], "RPBE": [-0.1, 1.24, -0.1, 2.2, 3.8], "bonds_at_the_saddle": "C–F 1.84 Å", "log10_prefactor": 13.0}, {"step": "F* + H* → HF*", "rev-vdW-DF2": [0.46, 0.9, 4.2, 5.8, 7.0], "r²SCAN+rVV10": [0.71, 1.11, 1.9, 3.9, 5.4], "optB88-vdW": [0.47, 0.92, 4.0, 5.6, 6.8], "RPBE": [0.82, 5.1, 6.5, 7.6], "bonds_at_the_saddle": "F–H 1.29 Å", "log10_prefactor": 13.7}, {"step": "HF* → HF(g)", "rev-vdW-DF2": [0.18, 0.18, 11.1, 11.3, 11.4], "r²SCAN+rVV10": [0.25, 0.25, 10.4, 10.7, 10.9], "optB88-vdW": [0.2, 0.2, 10.9, 11.1, 11.3], "RPBE": [0.04, 0.04, 12.6, 12.5, 12.5], "log10_prefactor": 12.9}, {"step": "Ir* → Ir(s)", "values": "as above"}]}, "by_thermodynamics": {"about": "Each reactant's most favourable overall reaction by itself or with the film, whatever its rate, among the calculated solids and this network's gases, by rev-vdW-DF2's free energy at 300 °C.", "Ir(hfac)(CO)2": {"reaction": "Ir(hfac)(CO)2(g) → 5/6 IrF6(s) + 1/6 Ir(s) + 5 C(s) + 2 CO2(g) + HF(g)", "electronic energy, and free energy at 200, 300 and 400 °C with each gas at 1 bar, in eV": {"rev-vdW-DF2": [-0.59, -1.8, -2.03, -2.26], "r²SCAN+rVV10": [-0.62, -1.82, -2.05, -2.28], "optB88-vdW": [-0.9, -2.1, -2.33, -2.56], "RPBE": [0.02, -1.19, -1.42, -1.65]}, "agreement": "The functionals agree on the sign at 300 °C, where they differ by up to 0.91 eV, or 46% of its mean size."}, "B2H6": {"reaction": "2 Ir(s) + B2H6(g) → 2 IrB(s) + 3 H2(g)", "electronic energy, and free energy at 200, 300 and 400 °C with each gas at 1 bar, in eV": {"rev-vdW-DF2": [-0.9, -2.27, -2.48, -2.7], "r²SCAN+rVV10": [-0.87, -2.24, -2.45, -2.67], "optB88-vdW": [-0.77, -2.14, -2.35, -2.57], "RPBE": [-0.65, -2.02, -2.23, -2.45]}, "agreement": "The functionals agree on the sign at 300 °C, where they differ by up to 0.25 eV, or 11% of its mean size."}}, "decomposition_in_the_gas": {"method": "Single points in Gaussian bases in our DFT code, on PBE0-D3(BJ) structures, for the single steps that a search with the learned potential OrbMol-v2 found likeliest. Saddles have transition-state theory's rates, and bonds that break without one a ceiling, from rejoining at every collision. The rates are for 10 Pa of the vapour in 100 Pa of N2, and are forward ones alone, so less is lost where the products rejoin. Surfaces, chains and routes of several steps aren't counted, and can be far faster. Against 5 measured rates of silanes' and aluminium alkyls' eliminations at high pressure, the rates were off by a mean factor of 18.1 in ωB97M-V, 19.8 in PBE0-D3(BJ) and 86.0 in r²SCAN-D4. As free-energy barriers, in ωB97M-V, 8 differences between them of over 0.2 eV (0.68 on average) were 29% off, and 100% had the right sign. So ωB97M-V missed our pass mark (tenfold, with differences under 50% off and 85% right in sign). No transition metal's rate was checked, nor the slowing at low pressure. These rates aren't in the simulation.", "Ir(hfac)(CO)2": {"fastest_at_400_°C": "Ir(hfac)(CO)2 → Ir(hfac)(CO) + CO", "log10 of a ceiling on the calculated channels' forward rate per second at 200, 300 and 400 °C": {"ωB97M-V": [-11.9, -6.6, -2.9], "PBE0-D3(BJ)": [-14.6, -9.0, -4.9], "r²SCAN-D4": [-12.3, -7.7, -4.5], "ωB97M(2)": [-13.8, -8.2, -4.3], "CCSD(T)": [-13.0, -7.5, -3.6]}}, "B2H6": {"fastest_at_400_°C": "BH3 → BH + H2", "doubts": ["These are the rates of the route through single BH3 alone, and neither the vapour's rate nor a ceiling on it: at 300 °C it's mostly oligomers, which may decompose far faster by themselves.", "The splitting of B2H6 isn't counted as decomposition. In ωB97M-V, under 0.1% of the formula units in 10 Pa are single BH3 at 100 °C, and 12.3% at 400 °C. The total lacks their reactions with each other, and the oligomers' own channels."], "log10 of the calculated channels' forward rate per second at 200, 300 and 400 °C": {"ωB97M-V": [-31.9, -23.5, -17.6], "PBE0-D3(BJ)": [-34.6, -25.7, -19.4], "r²SCAN-D4": [-33.9, -25.1, -19.0], "ωB97M(2)": [-32.9, -24.3, -18.2], "CCSD(T)": [-30.6, -22.4, -16.6]}}}}, "simulated_growth": {"about": "Simulated every 25 °C. Growth is the metal's atoms a nm² in the last cycle, and counts from 0.15. It's unlimited, as in chemical vapour deposition, if it's over 30 or if a dose of the precursor by itself still deposits over a quarter as much after 200 to 1,900 s of it, on the shared steps, which lack any traps or routes that this cycle's add. That deposit may then still be changing, by tenfold or more. What one reactant deposits otherwise is named at about that share, and etching is a net loss of the metal. Such rates assume an endless supply of gas. Self-limited growth needn't be saturated, since the cycle may clear the residues that stop a reactant by itself. A window is where growth is self-limited, the metal's share of the deposit is within 9 at.% of the film's, the precursor doesn't go on depositing with its residues, and no foreign solid is named. One is named only if it's favoured at the end of every dose (in unlimited growth, of the precursor's), among the elements and the incomplete set of compounds, nearly all binary, that were calculated. The face also has to hold over one atom a nm² of each of its foreign elements, even if only in whole ligands, so a solid may be favoured within a window too. Of several, the one that gains most for each of its atoms is named, though another may be more stable. All four functionals put every checked deposition from a halide, a carbonyl or RuO4 too far uphill, by about half of its enthalpy's mean size, so a lack of growth, or etching, may be false even where they agree.", "doubt": "The precursor's carbon has no sink in the model's main runs, so any that stays shuts the face, and limits the growth by assumption. A lack of deposition by the precursor alone, or a window's upper end, is therefore no sign that it's stable. In the other limit, if its carbon can also become graphite with no barrier, which may be too easy, the precursor alone still stops up to 650 °C in rev-vdW-DF2. Other residues, or fragments that don't reach bare C, can still shut the face, so that is no sign of stability either. Near or below the simulated amounts of B*, DFT's layers rebuild the face or react, so their saturation is unsure, and a real face may go on reacting.", "rev-vdW-DF2": {"outcomes": {"50 to 75 °C": "no growth of Ir, with solid B2O3 favoured", "100 to 650 °C": "no growth of Ir, with solid B favoured"}, "°C": [100, 150, 200, 250, 300, 350, 400], "Ir in a cycle": [0, 0, 0, 0, 0, 0, 0], "Ir from the precursor alone, with no sink for its carbon": [0, 0, 0, 0, 0, 0, 0], "Ir from the precursor alone, if its residues can form solids, and its carbon graphite, with no barrier": [0, 0.01, 0, 0, 0, 0, 0], "C left in broken ligands by its first dose": [9.4, 9.5, 10, 11, 10, 10, 10], "at_400_°C_where_the_cycles_give_no_growth": {"left_on_each_nm2": {"B*": 24, "CF*": 8.8, "CCF*": 0.51, "C*": 0.5}, "most_limiting_step": "The face is still slowly filling with C, of which the doses remove less than they bring."}}, "r²SCAN+rVV10": {"outcomes": {"50 to 125 °C": "no growth of Ir, with solid B2O3 favoured", "150 to 650 °C": "no growth of Ir, with solid B favoured"}, "°C": [100, 150, 200, 250, 300, 350, 400], "Ir in a cycle": [0, 0, 0, 0, 0, 0, 0], "Ir from the precursor alone, with no sink for its carbon": [0, 0.0055, 0, 0, 0, 0, 0], "Ir from the precursor alone, if its residues can form solids, and its carbon graphite, with no barrier": [0, 0, 0, 0, 0, 0, 0], "C left in broken ligands by its first dose": [8.6, 8.9, 9.7, 9.9, 10, 10, 10], "at_400_°C_where_the_cycles_give_no_growth": {"left_on_each_nm2": {"B*": 24, "CF*": 9.2, "CCF*": 0.49, "C*": 0.22}, "most_limiting_step": "The face is still slowly filling with C, of which the doses remove less than they bring."}}, "optB88-vdW": {"outcomes": {"50 to 100 °C": "no growth of Ir, with solid B2O3 favoured", "125 to 650 °C": "no growth of Ir, with solid B favoured"}, "°C": [100, 150, 200, 250, 300, 350, 400], "Ir in a cycle": [0, 0, 0, 0, 0, 0, 0], "Ir from the precursor alone, with no sink for its carbon": [0, 0, 0, 0, 0, 0, 0], "Ir from the precursor alone, if its residues can form solids, and its carbon graphite, with no barrier": [0, 0, 0, 0, 0, 0, 0], "C left in broken ligands by its first dose": [9.5, 9.4, 11, 11, 11, 11, 11], "at_400_°C_where_the_cycles_give_no_growth": {"left_on_each_nm2": {"B*": 24, "CF*": 8.5, "CCF*": 0.87, "C*": 0.3}, "most_limiting_step": "The face is still slowly filling with C, of which the doses remove less than they bring."}}, "RPBE": {"outcomes": {"50 °C": "no growth of Ir, with solid B2O3 favoured", "75 to 100 °C": "no growth of Ir, with solid B6O favoured", "125 to 650 °C": "no growth of Ir, with solid B favoured"}, "°C": [100, 150, 200, 250, 300, 350, 400], "Ir in a cycle": [0, 0, 0, 0, 0, 0, 0], "Ir from the precursor alone, with no sink for its carbon": [0, 0, 0, 0, 0, 0, 0], "Ir from the precursor alone, if its residues can form solids, and its carbon graphite, with no barrier": [0, 0, 0, 0, 0, 0, 0], "C left in broken ligands by its first dose": [6.1, 8.7, 9.3, 10, 9.7, 8.9, 8.4], "at_400_°C_where_the_cycles_give_no_growth": {"left_on_each_nm2": {"B*": 24, "CF*": 4.4, "C*": 3.7}}}, "rev-vdW-DF2, if every adsorbate crowds every other": {"50 to 425 °C": "no growth of Ir, with solid C favoured", "450 °C": "no growth of Ir, with solid IrB favoured", "475 to 650 °C": "no growth of Ir, with solid B favoured"}}, "one_simulated_cycle": {"about": "Cycle 100 of rev-vdW-DF2's simulation at 400 °C, on each nm². Only the largest amounts are given.", "doses": [{"dose": "Ir(hfac)(CO)2", "gases_given_off_less_taken_up": {}, "left_after_its_purge": {"B*": 24, "CF*": 8.8, "CCF*": 0.51, "C*": 0.5}}, {"dose": "B2H6", "gases_given_off_less_taken_up": {}, "left_after_its_purge": {"B*": 24, "CF*": 8.8, "CCF*": 0.51, "C*": 0.5}}]}, "simulated_window_up_to_400_°C": {"rev-vdW-DF2": "none", "r²SCAN+rVV10": "none", "optB88-vdW": "none", "RPBE": "none", "agreement": "No functional has one.", "rev-vdW-DF2, if every adsorbate crowds every other": "none", "rev-vdW-DF2, if the steps whose tops weren't found have no barrier": "none"}}